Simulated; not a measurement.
{"formula": "CsSrPrBr6", "space_group": "P-31c", "property": "relaxed structure and formation energy", "method": {"name": "r²SCAN+rVV10", "program": "our DFT code"}, "notes": ["A learned potential took the relaxation's first steps, and DFT finished it. No distortion of lower symmetry was looked for, except any that an order of spins or orbitals brings, so the crystal may be unstable against one.", "The hull is built from a list of measured and predicted phases of these elements, in the same method. Most of those were relaxed by a learned potential and then loosely by DFT, which in a few left the potential's cell as it was.", "Our list of phases has no other structure of this formula, so none was compared.", "Pr is calculated as trivalent, with its 4f electrons held in the core, so their moment and levels are left out. Its PAW file is pslibrary's, regenerated with an added f projector that was set by agreement with VASP.", "Holding 4f in the core leaves false steps in formation energy from one lanthanide to the next. The energy above the hull mostly cancels these steps. A frozen 4f shell overstates the lanthanides' contraction. In our r²SCAN tests against measured cells, insulators' volumes were typically 2% too large with Pr or Nd and 1 to 2% too small with Dy to Tm, against 0.5% too large with Y, La or Lu.", "The gap in r²SCAN+rVV10 is usually too narrow, but the 4f levels that are left out, above all Pr's and Tb's, can really lie inside a wide gap, and make the real one narrower still."], "structure": {"cell": {"a": 7.838, "c": 14.445}, "sites": [["Cs", "2b", 0, 0, 0], ["Sr", "2c", "1/3", "2/3", 0.25], ["Pr", "2d", "2/3", "1/3", 0.25], ["Br", "12i", 0.0109, 0.3916, 0.6312]], "relaxed_in": "r²SCAN+rVV10", "before_relaxation": {"source": "a calculated one from the Alexandria database", "space_group": "P-31c", "cell": {"a": 7.911, "c": 15.519}, "sites": [["Cs", "2b", 0, 0, 0], ["Sr", "2c", "1/3", "2/3", 0.25], ["Pr", "2d", "2/3", "1/3", 0.25], ["Br", "12i", 0.0129, 0.3852, 0.6404]]}}, "values": {"formation_energy_eV_per_atom": -2.188, "energy_above_hull_meV_per_atom": 74, "band_gap_eV": 4.9, "gap_is_direct": false, "least_direct_gap_eV": 4.92, "density_g_per_cm3": 3.63, "volume_Å3_per_atom": 42.69, "magnetic_order_without_4f_moments": "none", "dimensions_of_bonding": 3, "is_polar": false, "nearest_neighbours_Å": {"Pr–Br": 2.92, "Sr–Br": 3.03, "Cs–Br": 3.57}, "neighbours": {"Cs": "6 Br at 3.57 Å [CsBr₆ octahedron, angles 86 to 94°]", "Sr": "6 Br at 3.03 Å [SrBr₆ octahedron, angles 79 to 100°]", "Pr": "6 Br at 2.92 Å [PrBr₆ octahedron, angles 83 to 101°]", "Br": "1 Pr at 2.92 Å, 1 Sr at 3.03 Å and 1 Cs at 3.57 Å"}, "lowest_mixture_of_other_formulas": [{"formula": "CsSr2Br5", "space_group": "P2_1/c", "share_of_atoms": 0.444, "formation_energy_eV_per_atom": -2.363, "structure_is_by_analogy": true}, {"formula": "PrBr3", "space_group": "P6_3/m", "share_of_atoms": 0.333, "formation_energy_eV_per_atom": -2.19, "structure_is_from": "the Materials Project"}, {"formula": "Cs2PrBr5", "space_group": "Pnma", "share_of_atoms": 0.222, "formation_energy_eV_per_atom": -2.167, "structure_is_by_analogy": true}], "energy_above_that_mixture_meV_per_atom": 74}, "notes_on_the_results": {"notes": ["Through its 6 Br, Sr shares edges with 3 Pr. Through its 6 Br, Pr shares edges with 3 Sr. That count leaves out Cs.", "The formation energy is relative to bcc Cs, fcc Sr (ferromagnetic in r²SCAN+rVV10, unlike the real metal; the moments lower that metal by about 8 meV per Sr atom), double hcp Pr and solid Br₂.", "No moments survive from a start with parallel spins.", "The band gap is indirect, from a point near k = (0.27, 0, 0) to a point near k = (0.24, 0.24, 0.22). At their nearest, the two edges' k-points lie 0.24 Å⁻¹ apart. The least direct gap lies at a point near k = (0.2, 0.2, 0). Here k is in the reciprocal axes of the conventional cell."], "on_the_method": {"known_error": "On compounds with a large volume per atom in our tests, it missed measured formation enthalpies by 0.06 eV per atom and volumes by 1.7% on average. Its competing phases and elements may have used any of our builds. Put on one zero, their energies agreed within 0.13 meV per atom in nine of ten, but about one magnetic run in fifty ended in another state."}}, "run_times": {"relaxation_and_ground_state": ["The learned potential PET-OMat, first guess at the structure, which DFT may not use (18 atoms): 9 s on 4 vCPUs (AMD EPYC).", "Our DFT code, r²SCAN+rVV10 single point (18 atoms, 12 k-points, spin-polarised): 30 s on 4 vCPUs (Intel Xeon).", "Our DFT code, r²SCAN+rVV10 relaxation, 3 runs (18 atoms): from 8 s (75 k-points, 2 steps) to 23 s (12 k-points, 8 steps) on 16 vCPUs, summing to 47 s.", "Our DFT code, r²SCAN+rVV10 single point with band energies, 3 runs (18 atoms, 18 k-points): from 10 s (bands at 19 k-points) to 22 s (bands at 35 k-points) on 16 vCPUs (Intel Xeon), summing to 49 s.", "Together these used 28 vCPU-minutes."]}}